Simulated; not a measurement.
{"reaction": "Rh(MeCp)(C2H4)2 + H2 → RhH(C2H4)2 + MeCpH", "what": "Exchange of MeCp in bis(ethylene)(methylcyclopentadienyl)rhodium with H2, in the gas", "ligands": {"MeCp": "methylcyclopentadienyl", "C2H4": "ethylene"}, "about": "Each species is calculated as one uncharged molecule in vacuum, in its lowest form found, whatever its form in a real solid, liquid or vapour. Molecules are chosen to fill series, and some have never been made.", "series": ["Exchange of MeCp in M(MeCp)(C2H4)2 with H2, in the gas", "Exchange of X in Rh(C2H4)2X with H2, in the gas"], "method": {"program": "The DFT code, in Gaussian basis sets, with all electrons and scalar relativity (X2C).", "structures": "Shapes, conformers and spins were searched with the learned potential OrbMol-v2. The lowest few of each spin were then relaxed in PBE0-D3(BJ), which also gave the harmonic vibrations. That used x2c-TZVPPall on C and H, and the energies' basis on other atoms.", "energies": "Single points on those structures, each with a search for lower electronic states, in x2c-TZVPPall (quadruple zeta from K on) with added diffuse functions, and with no counterpoise correction. Open shells are unrestricted, and so is a singlet where that lowers it. Each species has the spin that is lowest in ωB97M-V, which is the main method. ωB97M(2) is a double hybrid. Its second-order term can fail badly for a partly filled d shell, above all in the first row.", "CCSD(T)": "On restricted Hartree–Fock orbitals, in x2c-TZVPPall, plus MP2's change on going to x2c-QZVPPall with added diffuse functions. Hf to Hg instead have cc-pwCVTZ-PP and cc-pwCVQZ-PP, with core potentials. The valence is correlated, with any shells just under it, and the rest is frozen. It isn't extrapolated to a complete basis.", "thermal_terms": "An ideal gas at 1 bar, of rigid rotors with PBE0-D3(BJ)'s unscaled harmonic vibrations. The entropy of modes under about 100 cm⁻¹ is damped by Grimme's formula. Only one conformer counts, so entropies and free energies of floppy molecules are rough. All the methods share these terms, and the spin–orbit shift.", "charges_and_bond_orders": "Intrinsic charges and spin populations come from the DFT code's own form of intrinsic atomic orbitals, and bond orders are Wiberg–Mayer indices in similar orbitals.", "spin_orbit_coupling": "Its shift is that of self-consistent two-component PBE0, in a triple-zeta basis with spin–orbit core potentials on heavy atoms. A light degenerate radical has its first-order lowering instead, and a free F, Cl or Br atom has its hydride's shift plus that lowering (an atom's from the DFT code's built-in PBE atom)."}, "check_against_measurements": "This reaction counts as unchecked, as the check had too few cases like it. On 30 measured exchange enthalpies (nearly all the mean, per ligand, of replacing all of a centre's halides, methyls or hydrides with HF or water), ωB97M-V is off by a mean of 5 kJ/mol (11%), and passes the marks that were set beforehand.", "check_of_the_search": "Of 139 random reactions that were searched again, with 2.5 times the effort and other random starts, 0 of 263 species and 2 of 32 saddles came out over 4 kJ/mol lower. The largest fall in a barrier was 41 kJ/mol (13%). The reaction enthalpies moved by a mean of 0.1 kJ/mol (0.04%). That leaves out 1 whose repeat hadn't ended.", "doubts": ["Some of these results are doubtful; see the notes after them."], "products_less_reactants": {"enthalpy_at_298_K_kJ_per_mol": {"ωB97M-V": 168.5, "PBE0-D3(BJ)": 163.2, "r²SCAN-D4": 167.7, "ωB97M(2)": 206.1, "CCSD(T)": 186.1}, "agreement": "The 5 values agree on its sign. They span 43 kJ/mol, or 25% of ωB97M-V's.", "its_parts_kJ_per_mol": {"ωB97M-V electronic energy": 162.0, "spin–orbit shift": -0.1, "PBE0-D3(BJ) zero-point energy": 10.9, "heating to 298 K": -4.2}, "PBE0-D3(BJ)_entropy_at_298_K_J_per_mol_K": 78, "ωB97M-V_Gibbs_energy_at_1_bar_kJ_per_mol": {"298 K": 145, "500 K": 129, "700 K": 115}, "D3(BJ)_dispersion's_part_of_PBE0's_value_kJ_per_mol": 22.5}, "barrier": {"path": "One step, in the reactant's spin, in which one molecule of the co-reactant binds to the centre, and passes a hydrogen to the leaving ligand's donor atom. No other mechanism was searched, and one may be faster. Oxidative addition followed by reductive elimination, a common path on a centre with d electrons to spare, wasn't searched.", "search": "It's the lowest found in 32 tries with the learned potential OrbMol-v2, refined in PBE0-D3(BJ). Only the potential's own saddle, which lies close by, was followed downhill to both sides.", "check_against_measurements": "This kind of step is unchecked, as the check had no such case. A check on 9 measured activation energies (of β-hydride elimination from alkyls of B, Al and Ga, and of the decay of SiH4, Si2H6 and GeH4) missed its marks, as only 5 gave a saddle in PBE0. With ωB97M-V added for such saddles, 9 of the same cases give one, and ωB97M-V is off by a mean of 10 kJ/mol (6.3%), and most on Si2H6, whose saddle lies under its products. Its changes between like molecules are 83% off, and too few are clear for a verdict.", "from_the_separate_reactants_to_the_saddle_without_tunnelling": {"enthalpy_at_298_K_kJ_per_mol": {"ωB97M-V": 173.5, "PBE0-D3(BJ)": 153.7, "r²SCAN-D4": 146.7, "ωB97M(2)": 184.3, "CCSD(T)": 178.5}, "agreement": "The 5 values agree on its sign. They span 38 kJ/mol, or 22% of ωB97M-V's.", "its_parts_kJ_per_mol": {"ωB97M-V electronic energy": 173.9, "spin–orbit shift": 0.0, "PBE0-D3(BJ) zero-point energy": 5.5, "heating to 298 K": -5.9}, "PBE0-D3(BJ)_entropy_at_298_K_J_per_mol_K": -111, "ωB97M-V_Gibbs_energy_at_1_bar_kJ_per_mol": {"298 K": 207, "500 K": 231, "700 K": 256}, "D3(BJ)_dispersion's_part_of_PBE0's_value_kJ_per_mol": -2.3}, "saddle_in_PBE0-D3(BJ)": {"imaginary_wavenumber_cm⁻¹": 1106, "breaking": [{"bond": "H–H", "length_Å": 1.17, "order": 0.29}, {"bond": "Rh–C", "length_Å": 2.716, "order": 0.07}], "forming": [{"bond": "C–H", "length_Å": 1.451, "order": 0.42}, {"bond": "Rh–H", "length_Å": 1.629, "order": 0.46}], "moving_hydrogen's_intrinsic_charge_e": 0.12, "centre's_intrinsic_charge_e": 0.55, "atoms_Å": "Rh 0.000 0.000 0.000; C 0.139 1.698 2.115; C 0.829 1.022 3.170; C 0.255 0.734 4.512; C 1.950 0.441 2.615; C 2.074 0.818 1.253; C 1.013 1.684 0.934; H -0.665 2.409 2.255; H 1.030 0.397 5.202; H -0.501 -0.059 4.459; H -0.228 1.612 4.947; H 2.613 -0.244 3.128; H 2.921 0.602 0.618; H 1.026 2.462 0.184; C -1.580 -1.300 -0.591; C -0.358 -1.916 -0.853; H -2.169 -0.885 -1.400; H -2.152 -1.573 0.288; H 0.013 -1.974 -1.870; H 0.041 -2.667 -0.181; C -0.393 1.153 -1.807; C 0.880 0.629 -1.896; H -0.559 2.176 -1.489; H -1.211 0.707 -2.358; H 1.081 -0.234 -2.517; H 1.748 1.229 -1.648; H -0.316 -0.681 1.445; H -0.473 0.448 1.709"}}, "rates": {"method": "Transition-state theory for this one path, with no tunnelling or recrossing, for a free precursor molecule in 100 Pa of the co-reactant. It's capped where the step or its reverse would outrun the collisions of hard spheres 5 Å across. Oxidative addition followed by reductive elimination, a common path on a centre with d electrons to spare, wasn't searched. It's the forward rate alone, in the high-pressure limit, so a small molecule at a reactor's pressure can be far slower, and a surface far faster. The rates aren't checked against measurements, and an error of 10 kJ/mol changes one 8-fold at 300 °C. The methods share their entropies, whose error can be tenfold too, and isn't in the spread.", "200 °C": {"log10_of_the_rate_per_s": {"ωB97M-V": -15.1, "PBE0-D3(BJ)": -12.9, "r²SCAN-D4": -12.2, "ωB97M(2)": -16.3, "CCSD(T)": -15.7}, "spread_across_methods_in_powers_of_ten": 4.1, "in_ωB97M-V": {"set_by": "the saddle", "ΔH_kJ_per_mol": 171, "log10_of_the_prefactor_of_exp(−ΔH/RT)_per_s": 3.8}}, "300 °C": {"log10_of_the_rate_per_s": {"ωB97M-V": -11.8, "PBE0-D3(BJ)": -10.0, "r²SCAN-D4": -9.3, "ωB97M(2)": -12.8, "CCSD(T)": -12.2}, "spread_across_methods_in_powers_of_ten": 3.4, "in_ωB97M-V": {"set_by": "the saddle", "ΔH_kJ_per_mol": 170, "log10_of_the_prefactor_of_exp(−ΔH/RT)_per_s": 3.8}}, "400 °C": {"log10_of_the_rate_per_s": {"ωB97M-V": -9.4, "PBE0-D3(BJ)": -7.9, "r²SCAN-D4": -7.4, "ωB97M(2)": -10.3, "CCSD(T)": -9.8}, "spread_across_methods_in_powers_of_ten": 2.9, "in_ωB97M-V": {"set_by": "the saddle", "ΔH_kJ_per_mol": 170, "log10_of_the_prefactor_of_exp(−ΔH/RT)_per_s": 3.8}}}, "species": [{"species": "Rh(MeCp)(C2H4)2", "name": "bis(ethylene)(methylcyclopentadienyl)rhodium", "formula": "C10H15Rh", "spin": "singlet", "spins_tried": ["singlet", "triplet"], "starts_relaxed": {"by the learned potential": 38, "by DFT, until clearly higher": 6}, "in_PBE0-D3(BJ)": {"bonds_to_the_centre": [{"ligand": "MeCp", "count": 1, "binds": "by 5 of its 5 possible donor atoms", "distances_Å": {"Rh–C": [2.196, 2.237, 2.239, 2.259, 2.263]}, "sum_of_those_bonds'_orders": 1.09, "ligand's_intrinsic_charge_e": -0.33}, {"ligand": "C2H4", "count": 2, "binds": "by 2 of its 2 possible donor atoms", "distances_Å": {"Rh–C": [2.106, 2.11]}, "sum_of_those_bonds'_orders": 1.06, "ligand's_intrinsic_charge_e": -0.21}], "angles_degrees": {"C2H4–Rh–C2H4": [95], "C2H4–Rh–MeCp": [132, 133]}, "centre's_charge_e": {"intrinsic": 0.75, "Bader": 0.51}, "dipole_moment_D": 1.15, "highest_filled_level_eV": -5.66, "orbital_gap_eV": 5.29, "zero_point_energy_kJ_per_mol": 580.4, "entropy_at_298_K_J_per_mol_K": 452, "strongest_harmonic_infrared_bands_[cm⁻¹,km/mol]": [[816, 52], [1242, 30], [3047, 28], [3133, 58], [3228, 47]], "atoms_Å": "Rh 0.000 0.000 0.000; C -0.129 1.518 1.641; C 0.194 0.260 2.214; C -0.588 -0.469 3.251; C 1.478 -0.130 1.708; C 1.927 0.855 0.812; C 0.912 1.858 0.734; H -1.015 2.098 1.847; H -0.534 -1.549 3.106; H -1.637 -0.176 3.232; H -0.198 -0.253 4.249; H 2.001 -1.037 1.971; H 2.854 0.844 0.261; H 0.960 2.754 0.134; C -1.585 -1.386 0.047; C -0.386 -2.059 -0.254; H -2.325 -1.227 -0.727; H -1.997 -1.434 1.049; H -0.200 -2.418 -1.259; H 0.126 -2.624 0.518; C -0.847 0.793 -1.758; C 0.349 0.121 -2.076; H -0.862 1.876 -1.700; H -1.801 0.352 -2.016; H 0.316 -0.837 -2.581; H 1.256 0.687 -2.259"}}, {"species": "H2", "name": "hydrogen", "formula": "H2", "smiles": "[H][H]", "spin": "singlet"}, {"species": "RhH(C2H4)2", "name": "bis(ethylene)hydridorhodium", "formula": "C4H9Rh", "spin": "singlet", "spins_tried": ["singlet", "triplet"], "starts_relaxed": {"by the learned potential": 38, "by DFT, until clearly higher": 3}, "in_PBE0-D3(BJ)": {"bonds_to_the_centre": [{"ligand": "H", "count": 1, "distances_Å": {"Rh–H": 1.5}, "bond_order": 0.91, "relaxed_force_constant_N_per_m": 308, "ligand's_intrinsic_charge_e": 0.0}, {"ligand": "C2H4", "count": 2, "binds": "by 2 of its 2 possible donor atoms", "distances_Å": {"Rh–C": [2.105, 2.126]}, "sum_of_those_bonds'_orders": 1.03, "ligand's_intrinsic_charge_e": -0.21}], "angles_degrees": {"C2H4–Rh–C2H4": [140], "C2H4–Rh–H": [90]}, "centre's_charge_e": {"intrinsic": 0.42, "Bader": 0.34}, "dipole_moment_D": 0.97, "highest_filled_level_eV": -6.51, "orbital_gap_eV": 4.97, "zero_point_energy_kJ_per_mol": 301.0, "entropy_at_298_K_J_per_mol_K": 348, "strongest_harmonic_infrared_bands_[cm⁻¹,km/mol]": [[368, 41], [456, 25], [1242, 88], [2293, 39], [3109, 29]], "atoms_Å": "Rh 0.000 0.000 0.000; H -1.224 0.590 -0.636; C 0.678 -0.703 -1.889; C 1.114 0.609 -1.679; H 1.371 -1.530 -1.757; H -0.150 -0.901 -2.561; H 0.630 1.443 -2.175; H 2.137 0.807 -1.368; C 0.136 1.709 1.222; C -0.593 0.731 1.906; H 1.181 1.887 1.464; H -0.363 2.551 0.754; H -0.117 0.157 2.697; H -1.673 0.809 1.983"}}, {"species": "MeCpH", "name": "1-methylcyclopentadiene", "formula": "C6H8", "smiles": "CC1=CC=CC1", "spin": "singlet"}], "notes_on_the_results": {"doubts": ["The reaction energy by ωB97M(2) lies 38 kJ/mol outside the range of ωB97M-V, PBE0-D3(BJ) and r²SCAN-D4. Either side may be wrong, as where one determinant describes a species badly."]}, "run_times": ["search over shapes, conformers and spins, with the learned potential OrbMol-v2, 4 runs (2 to 26 atoms): 10 to 200 s each on 4 vCPUs (AMD EPYC).", "PBE0-D3(BJ) relaxations and vibrations, in the DFT code (26 atoms): 519 s on 16 vCPUs (AMD EPYC).", "single points in four functionals, with PBE0's charges and bond orders, in the DFT code, 2 runs (26 to 28 atoms): 147 to 293 s each on 16 vCPUs (AMD EPYC).", "PBE0-D3(BJ) relaxations and vibrations, in the DFT code, 3 runs (2 to 14 atoms): 3 to 204 s each on 4 vCPUs (AMD EPYC).", "single points in four functionals, with PBE0's charges and bond orders, in the DFT code, 3 runs (2 to 14 atoms): 10 to 247 s each on 4 vCPUs (AMD EPYC).", "PBE0 single points without and with spin–orbit coupling, in the DFT code, 2 runs (26 to 28 atoms): 20 to 21 s each on 8 vCPUs (AMD EPYC).", "CCSD(T) in a triple-zeta basis, and MP2 in a quadruple-zeta one, in the DFT code, 2 runs (26 to 28 atoms): 44 to 45 s each on one H200.", "PBE0 single points without and with spin–orbit coupling, in the DFT code, 3 runs (2 to 14 atoms): 3 to 14 s each on 4 vCPUs (AMD EPYC).", "CCSD(T) in a triple-zeta basis, and MP2 in a quadruple-zeta one, in the DFT code (2 atoms): 3 s on 4 vCPUs (AMD EPYC).", "CCSD(T) in a triple-zeta basis, and MP2 in a quadruple-zeta one, in the DFT code, 2 runs (14 atoms): 27 to 92 s each on 16 vCPUs (AMD EPYC).", "search for the saddle point, with the learned potential OrbMol-v2 (28 atoms): 712 s on 4 vCPUs (AMD EPYC).", "PBE0-D3(BJ) saddle search and vibrations, in the DFT code (28 atoms): 142 s on 16 vCPUs (AMD EPYC)."]}